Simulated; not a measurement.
{"formula": "ZrS", "space_group": "I4_1md", "property": "surface energy and band edges", "of": {"face": "(1 0 1)", "terminations": ["S, with Zr at 1.11 Å beneath it as cut", "S, with Zr at 0.55 Å beneath it as cut"]}, "method": {"name": "r²SCAN on a slab, with HSE06 for the band edges that are marked so", "program": "dft", "known_error": "In our tests on ten faces, ionisation energies were on average 0.4 eV off in HSE06 and 0.8 in r²SCAN, and up to 1.1 and 1.7 too low (MgO), and seven faces' affinities 0.3 and 0.4 eV off on average, and up to 0.9 and 1.2; the surface energy is untested."}, "notes": ["The band edges given are the crystal's own.", "The surface stress is rough: in our test on one face of a metal, it went from 0.8 to 1.9 N/m with the mesh and the thickness.", "The cut breaks 23.1 Zr–S (2.64 to 2.65 Å) and 9.3 Zr–Zr (3.44 Å) bonds per nm², besides 4.6 Zr–Zr (3.47 Å) contacts, for the two new faces together.", "The slab's two sides differ, so its energy and stress are their means, and any pair of numbers is in the order of the terminations.", "The slab is bare and stoichiometric. A learned potential (PET-OMat) chose its cut and starting positions, from which r²SCAN relaxed it, with its middle held. A reconstruction may have been missed."], "caution": "Some of these results are doubtful; see the notes after them.", "values": {"mean_surface_energy_J_per_m2": 1.74, "ionisation_energy_eV": [4.03, 4.08], "electron_affinity_eV": [3.87, 3.91], "ionisation_energy_hse06_eV": [4.02, 4.09], "electron_affinity_hse06_eV": [3.68, 3.75], "work_function_eV": [4.15, 4.2], "mean_tensile_surface_stress_averaged_over_directions_N_per_m": 1.4, "outer_atoms_move_out_from_slab_middle_A": [{"S": -0.01}, {"S": 0.05}]}, "structure": {"cell": {"a": 3.445, "c": 12.059}, "sites": [["Zr", "4a", 0, 0, 0], ["S", "4a", 0, 0, 0.4165]], "relaxed_in": "r²SCAN", "starting_structure": "a calculated one from the Alexandria database", "slab": {"atoms": 28, "thickness_A": 23.2, "surface_cell": {"a": 3.44, "b": 6.5, "gamma": 105.4}}}, "ground_state": {"method": "r²SCAN", "program": "dft", "energy_above_hull_meV_per_atom": 16, "magnetic_order": "none"}, "notes_on_the_results": {"notes": ["The slab has no gap, because its faces have states of their own or charge passes between them. Moments or a larger reconstruction could open a gap and lower the energy.", "In the slab's middle the Fermi level lies 0.1 eV under the crystal's gap. In a thick crystal, charge would pass between the face and the inside and bend the bands, so the ionisation energy and the affinity may be too low by about as much.", "HSE06 was run on a mesh that is coarse for a slab with no gap, so its band edges are less sure.", "Another cut of this face gives 1.74 J/m², as the mean of its two sides.", "The remaining notes are on the crystal's structure and ground state.", "The crystal lies 16 meV per atom above another structure of this formula, one built by analogy with a form of HfS, in space group P-6m2.", "In r²SCAN, a gap as narrow as this crystal's is often half the real one, or less."]}, "run_times": {"this_property": ["The learned potential PET-OMat, first guess at the structure, which DFT may not use (4 atoms): 8 s on 4 vCPUs (AMD EPYC).", "The learned potential PET-OMat, screening and relaxations of candidate slabs, 3 runs (at most 128 atoms): from 24 s (1 face) to 84 s (12 faces) on 16 vCPUs (Intel Xeon), summing to 2.4 min.", "r²SCAN single point, 10 runs: from 11 s (12 atoms, 36 k-points, cell with vacuum) to 2.2 min (8 atoms, 1,600 k-points) on 4 vCPUs, summing to 8.7 min.", "r²SCAN single point, 18 runs (cell with vacuum): from 8 s (20 atoms, 24 k-points) to 90 s (56 atoms, 80 k-points) on 16 vCPUs (AMD EPYC), summing to 12 min.", "r²SCAN relaxation in a fixed cell, 12 runs (cell with vacuum): from 6 s (12 atoms, 49 k-points, 5 steps) to 84 s (56 atoms, 33 k-points, 5 steps) on 16 vCPUs (AMD EPYC), summing to 6.8 min.", "HSE06 single point with band energies (4 atoms, 243 k-points, bands at 6 k-points): 8 s on 16 vCPUs (AMD EPYC).", "HSE06 single point with band energies, 2 runs (4 atoms, 243 k-points): 20 s (bands at 11 k-points) and 22 s (bands at 10 k-points) on 16 vCPUs (AMD EPYC).", "r²SCAN single point with band energies (4 atoms, 243 k-points, bands at 1 k-point): 6 s on 4 vCPUs (Intel Xeon).", "HSE06 single point, 4 runs (cell with vacuum): from 27 s (12 atoms, 36 k-points) to 2.2 min (40 atoms, 12 k-points) on 16 vCPUs (AMD EPYC), summing to 4.8 min.", "Together these used 7.7 vCPU-hours.", "These runs were for 4 cuts of its faces together."]}}